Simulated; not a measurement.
{"material": "amorphous Co₆₈P₁₉W₁₃", "nominal_atomic_percent": {"Co": 68.0, "P": 19.0, "W": 13.0}, "how_its_cells_were_made": "The learned potential PET-OMat-S 1.0 cooled 4 melts of about 100 atoms (starting temperature 1900 to 2200 K) at 21 to 24 K/ps, with its pressure corrected to DFT's, to 45% of their starting temperature, and then to 300 K in a few ps. VASP, in r²SCAN at one k-point, with collinear spin from a ferromagnetic start, then relaxed each glass's atoms and volume at 0 K. So fast a quench leaves more disorder than a real glass has, and the composition may really crystallise or unmix.", "cell": "Number 2 of 3. One cell's values scatter about the glass's.", "atoms_in_the_cell": {"Co": 69, "P": 19, "W": 13}, "structure": {"method": "A learned potential's quench, relaxed in r²SCAN by VASP.", "cubic_cell_side_angstrom": 10.507, "positions_angstrom": {"Co": [[9.87, 7.97, 10.4], [3.6, 0.56, 1.59], [4.31, 3.36, 7.01], [0.37, 9.41, 5.81], [6.74, 0.06, 9.06], [6.3, 4.86, 7.13], [3.0, 1.85, 8.19], [0.85, 5.32, 2.49], [5.78, 4.28, 2.45], [3.79, 2.77, 2.81], [7.75, 4.87, 9.13], [0.87, 8.84, 3.22], [3.97, 6.15, 7.37], [5.38, 6.59, 3.43], [1.51, 7.7, 7.12], [9.19, 7.92, 6.51], [5.26, 8.73, 8.31], [1.46, 8.87, 9.47], [0.32, 4.24, 4.97], [0.02, 0.38, 10.33], [3.97, 8.61, 6.31], [9.4, 6.61, 8.55], [9.21, 0.46, 6.26], [2.18, 4.2, 8.11], [3.54, 9.38, 3.73], [0.51, 1.13, 4.89], [3.86, 8.69, 0.02], [3.46, 5.98, 9.98], [7.7, 8.29, 8.84], [6.23, 8.97, 3.99], [0.97, 0.66, 2.19], [7.47, 5.81, 2.21], [5.66, 4.59, 0.09], [7.96, 1.24, 0.45], [10.05, 2.73, 1.2], [9.11, 1.11, 8.6], [9.71, 5.34, 0.54], [5.88, 6.47, 9.07], [7.32, 8.2, 2.0], [5.41, 0.7, 3.14], [4.39, 1.84, 5.09], [8.77, 2.66, 5.12], [9.99, 9.25, 8.21], [3.17, 10.0, 8.22], [7.79, 6.65, 0.12], [4.59, 0.6, 9.77], [2.73, 0.2, 5.83], [2.54, 6.89, 3.57], [1.45, 4.6, 0.2], [7.74, 3.8, 0.83], [7.07, 0.74, 4.9], [0.9, 2.49, 9.36], [5.77, 10.11, 1.05], [9.36, 9.74, 1.69], [1.75, 7.2, 1.08], [2.29, 0.54, 10.21], [3.52, 3.17, 10.48], [2.27, 5.47, 5.8], [6.4, 2.82, 6.06], [1.22, 2.85, 3.1], [5.36, 6.75, 1.07], [10.49, 2.72, 6.97], [5.09, 0.75, 7.22], [7.71, 2.18, 2.73], [7.02, 4.78, 4.57], [8.21, 3.14, 7.66], [10.23, 4.44, 8.7], [5.93, 6.9, 5.81], [1.09, 6.44, 9.32]], "P": [[3.93, 6.77, 5.23], [2.1, 8.52, 5.08], [4.51, 4.54, 8.75], [0.56, 5.68, 7.08], [9.04, 2.92, 9.76], [4.97, 10.23, 5.21], [3.19, 7.76, 8.62], [9.79, 1.82, 3.23], [8.65, 9.88, 9.95], [2.3, 4.51, 3.87], [1.75, 2.36, 1.0], [7.41, 10.47, 2.48], [2.61, 1.0, 3.69], [7.43, 6.77, 7.34], [6.01, 2.71, 3.89], [6.16, 8.37, 10.34], [7.35, 1.14, 7.18], [3.76, 7.92, 2.06], [0.99, 9.29, 1.08]], "W": [[2.22, 2.76, 5.78], [4.57, 4.48, 4.81], [7.92, 7.02, 4.34], [0.95, 0.56, 7.63], [3.56, 5.18, 1.8], [5.65, 2.17, 1.06], [6.03, 2.64, 8.9], [9.69, 7.22, 2.28], [8.94, 9.4, 4.23], [7.01, 9.21, 6.46], [8.84, 5.02, 6.21], [0.16, 6.79, 4.75], [9.19, 4.41, 3.17]]}}, "density": {"method": "The volume that VASP's r²SCAN gave after the learned potential's quench.", "known_error": "Against 31 measured amorphous metals it was 3% high on average, and its root-mean-square error in a change was 9%.", "g_per_cm3": 10.1}}